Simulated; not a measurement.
{"formula": "BaMg2Al2", "space_group": "I4/mmm", "property": "relaxed structure and formation energy", "method": {"name": "r²SCAN", "program": "dft", "known_error": "On alloys and other crystals with few anions or none in our tests, it missed measured formation enthalpies by 0.05 eV per atom and volumes by 1.5% on average. Its competing phases and elements may have used any of our builds. Put on one zero, their energies agreed within 0.13 meV per atom in nine of ten, but about one magnetic run in fifty ended in another state."}, "notes": ["A learned potential took the relaxation's first steps, and DFT finished it. No distortion of lower symmetry was looked for, except any that an order of spins or orbitals brings, so the crystal may be unstable against one.", "The hull is built from a list of measured and predicted phases of these elements, in the same method. Most of those were relaxed by a learned potential and then loosely by DFT, which in a few left the potential's cell as it was.", "The states at the Fermi level are averaged over about 0.1 eV.", "The formation energy is relative to bcc Ba, hcp Mg and fcc Al.", "Our list of phases has no other structure of this formula, so none was compared."], "structure": {"cell": {"a": 4.804, "c": 11.936}, "sites": [["Ba", "2a", 0, 0, 0], ["Mg", "4d", 0, 0.5, 0.25], ["Al", "4e", 0, 0, 0.3894]], "relaxed_in": "r²SCAN", "before_relaxation": {"source": "a calculated one from the Open Quantum Materials Database", "space_group": "I4/mmm", "cell": {"a": 4.811, "c": 11.863}, "sites": [["Ba", "2a", 0, 0, 0], ["Mg", "4d", 0, 0.5, 0.25], ["Al", "4e", 0, 0, 0.3885]]}}, "values": {"formation_energy_eV_per_atom": -0.165, "energy_above_hull_meV_per_atom": 26, "cohesive_energy_eV_per_atom": 2.69, "band_gap_eV": 0.0, "states_at_fermi_level_per_eV_per_atom": 0.46, "unenhanced_sommerfeld_coefficient_mJ_per_K2_per_mol_of_atoms": 1.09, "density_g_per_cm3": 2.89, "volume_Å3_per_atom": 27.55, "magnetic_order": "none", "dimensions_of_bonding": 3, "is_polar": false, "nearest_neighbours_Å": {"Al–Al": 2.64, "Mg–Al": 2.92, "Ba–Al": 3.64}, "neighbours": {"Ba": "8 Al at 3.64 Å and 8 Mg at 3.83 Å", "Mg": "4 Al at 2.92 Å, 4 Mg at 3.40 Å and 4 Ba at 3.83 Å [distorted cuboctahedron]", "Al": "1 Al at 2.64 Å, 4 Mg at 2.92 Å and 4 Ba at 3.64 Å"}, "lowest_mixture_of_other_formulas": [{"formula": "Ba2Mg17", "space_group": "R-3m", "share_of_atoms": 0.447, "formation_energy_eV_per_atom": -0.068, "structure_is_from": "the Materials Project"}, {"formula": "Ba21Al40", "space_group": "P31m", "share_of_atoms": 0.294, "formation_energy_eV_per_atom": -0.298, "structure_is_from": "the Materials Project"}, {"formula": "BaAl4", "space_group": "I4/mmm", "share_of_atoms": 0.259, "formation_energy_eV_per_atom": -0.28, "structure_is_from": "the Materials Project"}], "energy_above_that_mixture_meV_per_atom": 26}, "notes_on_the_results": {"notes": ["The relaxed crystal is itself among the listed phases, one from OQMD.", "No moments survive from a start with parallel spins."]}, "run_times": {"relaxation_and_ground_state": ["The learned potential PET-MAD, first guess at the structure, which DFT may not use (5 atoms): 18 s on 4 vCPUs (AMD EPYC).", "r²SCAN single point, 4 runs (5 atoms): from 4 s (243 k-points, light settings) to 9 s (600 k-points) on 4 vCPUs (AMD EPYC), summing to 27 s.", "r²SCAN relaxation (5 atoms, 256 k-points, 6 steps): 11 s on 4 vCPUs (AMD EPYC).", "r²SCAN single point with band energies (5 atoms, 400 k-points, bands at 153 k-points): 12 s on 4 vCPUs (AMD EPYC).", "Together these used 4.5 vCPU-minutes."]}}